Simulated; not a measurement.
{"formula": "BaO", "space_group": "Fm-3m", "property": "the elastic constants, and the bulk, shear and Young's moduli, in a hybrid", "method": {"name": "small strains in a hybrid, starting from the crystal as relaxed in r²SCANh", "program": "dft", "run_in": "r²SCANh", "as_run": ["The DFT code strained the relaxed crystal in r²SCANh. Its stresses are corrected for a coarse k-mesh by runs of r²SCAN."], "in_general": "The crystal is strained slightly along each independent direction, in the hybrid that relaxed it and its own magnetic order. Each cell's atoms are relaxed on a coarse k-mesh, and r²SCAN's change of stress on a fine one corrects for that, except in a magnetic or correlated insulator, or where a strain nearly closes r²SCAN's gap. The moduli are Hill's means at 0 K. The DFT code relaxes the crystal and each strained cell's atoms, and gives the stresses. Our own scripts combine them and fit the constants."}, "notes": ["The DFT code strained the relaxed crystal in r²SCANh. Its stresses are corrected for a coarse k-mesh by runs of r²SCAN."], "structure": {"cell": {"a": 5.535}, "sites": [["Ba", "4a", 0, 0, 0], ["O", "4b", 0.5, 0.5, 0.5]], "relaxed_in": "r²SCANh", "starting_structure": "a measured one from the Crystallography Open Database"}, "values": {"bulk_modulus_in_GPa": 77, "shear_modulus_in_GPa": 38, "Young's_modulus_in_GPa": 98}, "notes_on_the_results": {"notes": ["Elastic constants in GPa (atoms relaxed under strains of about 1%): C₁₁ = 134, C₁₂ = 49.2, C₄₄ = 35.2.", "A polycrystal, by Hill's mean: bulk modulus 77.4 GPa, shear modulus 37.9 GPa, Young's modulus 97.7 GPa, Poisson's ratio 0.29.", "Held at the hybrid's lattice and not its own, and with its atoms relaxed, r²SCAN gives a bulk modulus of 77.7 GPa and a shear modulus of 37.6 GPa."]}, "run_times": {"this_calculation": ["r²SCAN relaxation in a fixed cell for the elastic constants, 3 runs (2 atoms, 432 k-points, 1 step): 3 to 6 s each on 4 vCPUs (AMD EPYC), summing to 15 s.", "r²SCANh relaxation in a fixed cell for the elastic constants, 2 runs (2 atoms, 5×5×5 k-mesh, 1 step): 8 to 13 s each on 16 vCPUs (AMD EPYC).", "r²SCAN single point for the elastic constants, 4 runs (2 atoms): from 2 s (5×5×5 k-mesh) to 3 s (432 k-points) on 4 vCPUs (AMD EPYC), summing to 10 s.", "Together these used 7.3 vCPU-minutes."]}}